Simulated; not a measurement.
{"formula": "Ag4Zn5Ga2", "space_group": "C2/m", "property": "Bader charges", "method": {"name": "r²SCAN, with Bader's analysis of the density", "program": "our DFT code", "known_error": "In our tests on over 100 crystals, our DFT code's and VASP's mean charges of an element differed by 0.01 e in the median, and by about 0.3 e at most, in perchlorates, where our DFT code's match a calculation with all the electrons."}, "notes": ["Sites are numbered by element in the order of the structure's list, and are given only where an element's atoms differ by 0.05 e or more.", "A Bader charge is not an oxidation state: in a salt it's usually smaller, and in an alloy it also counts how the atoms share the space.", "Our own script averages the atoms' charges, and gives any maximum of the density on a bond between two like atoms of a non-metal or metalloid to those atoms.", "Electrons between the atoms, as in an electride, count as an atom's unless the density has a maximum there."], "structure": {"cell": {"a": 18.415, "b": 2.925, "c": 6.653, "beta": 93.24}, "sites": [["Ag", "4i", 0.0916, 0, 0.6866], ["Ag", "4i", 0.4549, 0, 0.6701], ["Zn", "2a", 0, 0, 0], ["Zn", "4i", 0.3152, 0, 0.5388], ["Zn", "4i", 0.3691, 0, 0.9706], ["Ga", "4i", 0.2307, 0, 0.8262]], "relaxed_in": "r²SCAN", "starting_structure": "a calculated one from the Alexandria database"}, "values": {"mean_charges_e": {"Ag": -0.19, "Zn": 0.18, "Ga": -0.07}, "charges_of_unlike_sites_e": {"Zn1": 0.23, "Zn2": 0.16, "Zn3": 0.18}, "mean_basin_volumes_Å3": {"Ag": 17.7, "Zn": 14.8, "Ga": 17.0}}, "ground_state": {"method": "r²SCAN", "program": "our DFT code", "energy_above_hull_meV_per_atom": 69, "magnetic_order": "none"}, "run_times": {"this_property": ["Our DFT code, r²SCAN single point with Bader charges (11 atoms, 560 k-points): 25 s on 16 vCPUs (Intel Xeon)."]}}